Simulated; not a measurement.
{"formula": "AgGaS2", "space_group": "I-42d", "property": "the electronic and static permittivities, Born charges and optical vibrations at Γ", "method": {"name": "the dielectric response, starting from the crystal as relaxed in r²SCAN+D4", "program": "our DFT code", "run_in": "r²SCAN+D4", "as_run": ["Our DFT code calculated the response to a field by perturbation theory in r²SCAN, and the vibrations at Γ from displacements in r²SCAN+D4, for the relaxed crystal."], "by_quantity": ["birefringence: r²SCAN, of the electrons alone, at long wavelengths; in size", "electronic permittivity: r²SCAN", "refractive index: r²SCAN, of the electrons alone, at long wavelengths"], "in_general": "Perturbation theory gives the electronic permittivity and, except in most magnets, the Born charges. Where it can't take the ground state's functional, another stands in. Harmonic vibrations give the ions' part. Against measurements, r²SCAN's electronic permittivity was typically 5% off (HSE06's 2%), at worst 31% high or 66% low, and the top frequency 3%. Across 120 crystals, r²SCAN's static permittivity was typically 4% off below 20, and 21% above. Our DFT code gives the electrons' response and force constants. A repeat uses VASP. Our own scripts take slopes where runs give only forces or Berry phases, impose symmetry and sum rules, find the modes, and apply Gonze and Lee's formulas."}, "notes": ["Our DFT code calculated the response to a field by perturbation theory in r²SCAN, and the vibrations at Γ from displacements in r²SCAN+D4, for the relaxed crystal."], "values": {"electronic_permittivity": "6.26 (in r²SCAN)", "static_permittivity": 8.9, "refractive_index": "2.501 (in r²SCAN)", "birefringence": "0.066 (in r²SCAN)", "lowest_optical_vibration_at_Γ_in_cm⁻¹": 32, "highest_vibration_at_Γ_without_the_longitudinal_shift_in_cm⁻¹": 367, "highest_vibration_at_Γ_with_the_longitudinal_shift_in_cm⁻¹": 396}, "structure": {"cell": {"a": 5.736, "c": 10.322}, "sites": [["Ag", "4a", 0, 0, 0], ["Ga", "4b", 0, 0, 0.5], ["S", "8d", 0.2886, 0.25, 0.125]], "relaxed_in": "r²SCAN+D4", "starting_structure": "a measured one from the Crystallography Open Database"}, "notes_on_the_results": {"notes": ["Electronic permittivity ε∞, with the ions held: 6.37 in the plane of a and b and 6.04 along c, with a mean of 6.26. Well below the gap and above the vibrations, the mean gives a refractive index of 2.501, and the birefringence is 0.066, with the lower index for a field along c.", "Born charges in e, as means over directions: Ag +1.03, Ga +2.77, S −1.90 (principal values −2.76, −1.68 and −1.25).", "Static permittivity, with the ions free and the cell held: 8.87 in the plane of a and b and 8.94 along c, with a mean of 8.90. Of the 2.64 that the ions add to the mean, 0.92 comes from the vibration at 320 cm⁻¹ (kinetic energy 60% S and 39% Ga), 0.63 from that at 209 cm⁻¹ (81% S and 13% Ga) and 0.33 from that at 363 cm⁻¹ (81% S and 18% Ga). The lowest vibration that adds 0.1 or more is at 160 cm⁻¹ (62% Ga, 19% S and 19% Ag), and adds 0.14. The polar vibrations' mean frequency, weighted by what each adds and taken over inverse squares, is 255 cm⁻¹. That leaves out those under 160 cm⁻¹, which together add only 0.09.", "Optical vibrations at Γ, without the longitudinal shift, in cm⁻¹: 32* (×2), 57, 65*, 98* (×2), 160* (×2), 190, 209*, 224* (×2), 248, 295, 320* (×2), 333, 363*, 363, 367* (×2). Those marked * are infrared-active. The lowest one's kinetic energy is 81% Ag and 14% S, and the highest one's 82% S and 18% Ga. With the field that a long polar wave brings, the highest frequency in any direction is 396 cm⁻¹, and that vibration's kinetic energy is 76% S and 24% Ga."]}, "run_times": {"this_calculation": ["Our DFT code, r²SCAN+D4 finite-difference Γ-point phonons with their ground state (8 atoms, 5×5×5 k-mesh): 36 s on 16 vCPUs (Intel Xeon).", "Our DFT code, r²SCAN DFPT permittivity and Born charges with their ground state (8 atoms, 5×5×5 k-mesh, 6×6×6 k-mesh for the field's response in a reduced basis): 3.2 min on 16 vCPUs (Intel Xeon).", "Together these used 61 vCPU-minutes."]}}